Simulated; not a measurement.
{"formula": "Mn3W(PO4)6", "space_group": "R3", "property": "Bader charges", "method": {"name": "r²SCAN+U (U = 1.7 eV on Mn and 3 eV on W), with Bader's analysis of the density", "program": "our DFT code", "known_error": "In our tests on over 100 crystals, our DFT code's and VASP's mean charges of an element differed by 0.01 e in the median, and by about 0.3 e at most, in perchlorates, where our DFT code's match a calculation with all the electrons."}, "notes": ["Sites are numbered by element in the order of the structure's list, and are given only where an element's atoms differ by 0.05 e or more.", "A Bader charge is not an oxidation state: in a salt it's usually smaller, and in an alloy it also counts how the atoms share the space.", "Our own script averages the atoms' charges, and gives any maximum of the density on a bond between two like atoms of a non-metal or metalloid to those atoms.", "The values leave out spin–orbit coupling.", "The remaining notes are on the crystal's structure and ground state.", "In our tests on oxides, the gap in r²SCAN with a U missed measured ones by 0.5 eV on average, and was about as often too wide as too narrow.", "r²SCAN+U can choose the wrong magnetic order, or give one to a crystal that really has none."], "structure": {"cell": {"a": 8.169, "c": 21.619}, "sites": [["Mn", "3a", 0, 0, 0], ["Mn", "3a", 0, 0, 0.2124], ["Mn", "3a", 0, 0, 0.5078], ["W", "3a", 0, 0, 0.7193], ["P", "9b", 0.0037, 0.291, 0.6057], ["P", "9b", 0.0099, 0.7302, 0.1107], ["O", "9b", 0.0125, 0.817, 0.0485], ["O", "9b", 0.0267, 0.1933, 0.947], ["O", "9b", 0.0845, 0.2202, 0.2617], ["O", "9b", 0.0854, 0.218, 0.556], ["O", "9b", 0.1468, 0.4766, 0.3342], ["O", "9b", 0.1527, 0.6815, 0.436], ["O", "9b", 0.1999, 0.7469, 0.8292], ["O", "9b", 0.2034, 0.7558, 0.1234]], "relaxed_in": "r²SCAN+U (U = 1.7 eV on Mn and 3 eV on W)", "starting_structure": "a calculated one from the Alexandria database"}, "values": {"mean_charges_e": {"Mn": 2.18, "W": 3.35, "P": 3.9, "O": -1.39}, "charges_of_unlike_sites_e": {"O1": -1.42, "O2": -1.37, "O3": -1.4, "O4": -1.38, "O5": -1.38, "O6": -1.34, "O7": -1.39, "O8": -1.41}, "mean_basin_volumes_Å3": {"Mn": 6.5, "W": 8.4, "P": 2.8, "O": 15.0}}, "ground_state": {"method": "r²SCAN+U", "program": "our DFT code", "energy_above_hull_meV_per_atom": 10, "magnetic_order": "ferrimagnetic"}, "notes_on_the_results": {"notes": ["The basins leave out 3% of the cell, where the density is under 0.001 electrons per bohr³."]}, "run_times": {"this_property": ["Our DFT code, r²SCAN+U single point with Bader charges (34 atoms, 128 k-points, spin-polarised): 1.8 min on 16 vCPUs (AMD EPYC)."]}}